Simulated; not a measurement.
{"material": "amorphous Ti₀.₈Hf₀.₂O₂ on GaN", "family": "amorphous insulators on GaN and silicon carbide", "design": {"channel": "GaN", "host": "Ti", "guest": "Hf", "share": 0.2, "nitrogen": 0}, "what": "one periodic stack of amorphous Ti₀.₈Hf₀.₂O₂ and GaN(0001), with two interfaces", "formula": "Ga120Hf7Ti28H18N120O79", "method": "Quenched from the melt with the learned potential PET-MAD, and partly relaxed in r²SCAN with the channel's inner planes held. The barriers use this stack's line-up, HSE06 edges for the channel, and dielectric-dependent PBE0 edges for the vibrating glass. The channel is two mirrored halves, whose backs are capped with hydrogen and face each other across a gap.", "check_against_measurements": {"summary": "Barriers for holes were compared with 18 photoemission values from three groups, mostly of simple oxides on GaN. A change of insulator within one group's values was 0.63 eV off, against 1.03 eV for predicting no change, but among the metal oxides alone it was hardly better than predicting no change. Barriers for electrons failed the same check (1.6 eV off, no better than no change), and oxynitrides, the interface's own dipole and the other properties are unchecked.", "properties": {"barrier for holes": {"bar": "missed, with an error in a change of 0.63 eV, where 0.5 was allowed and predicting no change gives 1.03", "least_change_taken_as_resolved": "0.65 eV"}}, "failed": {"barrier for electrons": "an error in a change of 1.63 eV, against a bar of 0.50 and 1.60 for predicting no change"}}, "known_limit": "Against 12 measured cases on GaN and SiC, ten of this method's conduction edges were within about 0.8 eV, as often high as low. MgO's was about 3 eV too low, and that of an oxide of Al and Ti 1.5 eV too high. So a change in the barrier for electrons between insulators was no better than predicting none.", "caveats": ["By our own rule, a cell is partly crystallised if its cations' strongest Bragg peak is over half a perfect crystal's. Glassy ones have 0.15 to 0.4 of it, and some lie between.", "The hybrid's gaps of these glasses can miss those of real films by about 2 eV either way. Silica's is 9.9 eV against a measured 8.9 (Afanas'ev and Stesmans, 2000), and MgO's barriers on GaN are 2.3 eV for holes and 0.1 for electrons, against a measured 1.2 and 2.8 (Supardan and colleagues, 2019)."], "against_photoemission": "This very pair wasn't compared. In the check's TiO₂ on GaN, the insulator's conduction edge over the channel's valence edge is 0.53 eV above one group's measured value, and the barrier for holes is 0.34 eV above one group's measured value. This design may miss by another amount.", "quench_ps": 13.8, "partly_crystallised": false, "strongest_bragg_peak_of_the_cations": 0.278, "barriers_ev": {"electrons": 1.124, "holes": 0.526}, "r2scan_gap_at_one_k_point_ev": 1.821, "largest_force_left_ev_angstrom": 0.075, "structure_from_learned_potential": {"lattice_angstrom": [[9.567, 5.524, 0.0], [-9.567, 5.524, 0.0], [0.0, 0.0, 45.506]], "sites_fractional": [["Ga", 0.9988, 0.4995, 0.6169], ["Ga", 0.1667, 0.8359, 0.615], ["Ga", 0.0047, 0.0037, 0.6164], ["Ga", 0.168, 0.3315, 0.6187], ["Ga", 0.3362, 0.6664, 0.6178], ["Ga", 0.3344, 0.1701, 0.6133], ["Ga", 0.5023, 0.5005, 0.6171], ["Ga", 0.6668, 0.835, 0.6174], ["Ga", 0.4954, 0.9984, 0.6169], ["Ga", 0.6669, 0.338, 0.6143], ["Ga", 0.8349, 0.6699, 0.6158], ["Ga", 0.8263, 0.1707, 0.62], ["N", 0.1688, 0.6663, 0.6037], ["N", 0.3329, 0.0016, 0.6016], ["N", 0.1649, 0.1695, 0.6013], ["N", 0.3325, 0.4985, 0.6034], ["N", 0.4987, 0.8326, 0.6027], ["N", 0.5024, 0.3383, 0.6011], ["N", 0.668, 0.6693, 0.6024], ["N", 0.8339, 0.0051, 0.6052], ["N", 0.6622, 0.1666, 0.6025], ["N", 0.8379, 0.5052, 0.6016], ["N", 0.0011, 0.8365, 0.6013], ["N", 0.9984, 0.3304, 0.6042], ["Ga", 0.1672, 0.6661, 0.56], ["Ga", 0.3337, 0.0001, 0.559], ["Ga", 0.1657, 0.1673, 0.5591], ["Ga", 0.333, 0.4994, 0.5602], ["Ga", 0.4996, 0.8328, 0.5598], ["Ga", 0.5007, 0.3348, 0.5588], ["Ga", 0.6667, 0.667, 0.5597], ["Ga", 0.8334, 0.0012, 0.5608], ["Ga", 0.6664, 0.1662, 0.5597], ["Ga", 0.8346, 0.5013, 0.5592], ["Ga", 0.0, 0.8339, 0.5591], ["Ga", 0.9997, 0.3321, 0.5606], ["N", 0.0, 0.5, 0.5454], ["N", 0.1667, 0.8333, 0.5454], ["N", 0.0, 0.0, 0.5454], ["N", 0.1667, 0.3333, 0.5454], ["N", 0.3333, 0.6667, 0.5454], ["N", 0.3333, 0.1667, 0.5454], ["N", 0.5, 0.5, 0.5454], ["N", 0.6667, 0.8333, 0.5454], ["N", 0.5, 0.0, 0.5454], ["N", 0.6667, 0.3333, 0.5454], ["N", 0.8333, 0.6667, 0.5454], ["N", 0.8333, 0.1667, 0.5454], ["Ga", 0.0, 0.5, 0.5024], ["Ga", 0.1667, 0.8333, 0.5024], ["Ga", 0.0, 0.0, 0.5024], ["Ga", 0.1667, 0.3333, 0.5024], ["Ga", 0.3333, 0.6667, 0.5024], ["Ga", 0.3333, 0.1667, 0.5024], ["Ga", 0.5, 0.5, 0.5024], ["Ga", 0.6667, 0.8333, 0.5024], ["Ga", 0.5, 0.0, 0.5024], ["Ga", 0.6667, 0.3333, 0.5024], ["Ga", 0.8333, 0.6667, 0.5024], ["Ga", 0.8333, 0.1667, 0.5024], ["N", 0.1667, 0.6667, 0.4884], ["N", 0.3333, 1.0, 0.4884], ["N", 0.1667, 0.1667, 0.4884], ["N", 0.3333, 0.5, 0.4884], ["N", 0.5, 0.8333, 0.4884], ["N", 0.5, 0.3333, 0.4884], ["N", 0.6667, 0.6667, 0.4884], ["N", 0.8333, 1.0, 0.4884], ["N", 0.6667, 0.1667, 0.4884], ["N", 0.8333, 0.5, 0.4884], ["N", 0.0, 0.8333, 0.4884], ["N", 1.0, 0.3333, 0.4884], ["Ga", 0.1667, 0.6667, 0.4454], ["Ga", 0.3333, 1.0, 0.4454], ["Ga", 0.1667, 0.1667, 0.4454], ["Ga", 0.3333, 0.5, 0.4454], ["Ga", 0.5, 0.8333, 0.4454], ["Ga", 0.5, 0.3333, 0.4454], ["Ga", 0.6667, 0.6667, 0.4454], ["Ga", 0.8333, 1.0, 0.4454], ["Ga", 0.6667, 0.1667, 0.4454], ["Ga", 0.8333, 0.5, 0.4454], ["Ga", 0.0, 0.8333, 0.4454], ["Ga", 1.0, 0.3333, 0.4454], ["N", 0.0, 0.5, 0.4313], ["N", 0.1667, 0.8333, 0.4313], ["N", 0.0, 0.0, 0.4313], ["N", 0.1667, 0.3333, 0.4313], ["N", 0.3333, 0.6667, 0.4313], ["N", 0.3333, 0.1667, 0.4313], ["N", 0.5, 0.5, 0.4313], ["N", 0.6667, 0.8333, 0.4313], ["N", 0.5, 0.0, 0.4313], ["N", 0.6667, 0.3333, 0.4313], ["N", 0.8333, 0.6667, 0.4313], ["N", 0.8333, 0.1667, 0.4313], ["Ga", 0.0, 0.5, 0.3883], ["Ga", 0.1667, 0.8333, 0.3883], ["Ga", 0.0, 0.0, 0.3883], ["Ga", 0.1667, 0.3333, 0.3883], ["Ga", 0.3333, 0.6667, 0.3883], ["Ga", 0.3333, 0.1667, 0.3883], ["Ga", 0.5, 0.5, 0.3883], ["Ga", 0.6667, 0.8333, 0.3883], ["Ga", 0.5, 0.0, 0.3883], ["Ga", 0.6667, 0.3333, 0.3883], ["Ga", 0.8333, 0.6667, 0.3883], ["Ga", 0.8333, 0.1667, 0.3883], ["N", 0.1667, 0.6667, 0.3742], ["N", 0.3333, 1.0, 0.3742], ["N", 0.1667, 0.1667, 0.3742], ["N", 0.3333, 0.5, 0.3742], ["N", 0.5, 0.8333, 0.3742], ["N", 0.5, 0.3333, 0.3742], ["N", 0.6667, 0.6667, 0.3742], ["N", 0.8333, 1.0, 0.3742], ["N", 0.6667, 0.1667, 0.3742], ["N", 0.8333, 0.5, 0.3742], ["N", 0.0, 0.8333, 0.3742], ["N", 1.0, 0.3333, 0.3742], ["H", 0.3333, 1.0, 0.3518], ["H", 0.1667, 0.1667, 0.3518], ["H", 0.3333, 0.5, 0.3518], ["H", 0.5, 0.8333, 0.3518], ["H", 0.6667, 0.6667, 0.3518], ["H", 0.6667, 0.1667, 0.3518], ["H", 0.8333, 0.5, 0.3518], ["H", 0.0, 0.8333, 0.3518], ["H", 1.0, 0.3333, 0.3518], ["Ga", 0.994, 0.4917, 0.9982], ["Ga", 0.166, 0.8329, 0.008], ["Ga", 0.9983, 0.0012, 0.0015], ["Ga", 0.1733, 0.336, 0.9992], ["Ga", 0.3254, 0.6562, 0.9995], ["Ga", 0.3279, 0.1614, 0.0029], ["Ga", 0.5015, 0.5058, 0.9994], ["Ga", 0.6699, 0.833, 0.9987], ["Ga", 0.4986, 0.9968, 0.0002], ["Ga", 0.6592, 0.3263, 0.0022], ["Ga", 0.83, 0.663, 0.002], ["Ga", 0.8388, 0.1666, 0.9998], ["N", 0.1589, 0.6621, 0.0139], ["N", 0.334, 0.9969, 0.0164], ["N", 0.1643, 0.166, 0.0154], ["N", 0.3354, 0.4982, 0.0153], ["N", 0.4962, 0.8271, 0.0117], ["N", 0.4951, 0.3333, 0.0141], ["N", 0.6677, 0.6685, 0.0152], ["N", 0.8314, 0.9988, 0.0149], ["N", 0.6682, 0.1634, 0.0137], ["N", 0.8291, 0.4946, 0.0147], ["N", 0.998, 0.8324, 0.0143], ["N", 0.0055, 0.3342, 0.0135], ["Ga", 0.1655, 0.6638, 0.0576], ["Ga", 0.335, 0.001, 0.0589], ["Ga", 0.1661, 0.1674, 0.0576], ["Ga", 0.3337, 0.499, 0.0573], ["Ga", 0.4998, 0.8319, 0.056], ["Ga", 0.4996, 0.3347, 0.0572], ["Ga", 0.6661, 0.667, 0.0573], ["Ga", 0.8325, 0.9997, 0.0572], ["Ga", 0.6677, 0.1663, 0.057], ["Ga", 0.8334, 0.4993, 0.0572], ["Ga", 0.9981, 0.8334, 0.0581], ["Ga", 0.0013, 0.3335, 0.0565], ["N", 0.0, 0.5, 0.0711], ["N", 0.1667, 0.8333, 0.0711], ["N", 0.0, 0.0, 0.0711], ["N", 0.1667, 0.3333, 0.0711], ["N", 0.3333, 0.6667, 0.0711], ["N", 0.3333, 0.1667, 0.0711], ["N", 0.5, 0.5, 0.0711], ["N", 0.6667, 0.8333, 0.0711], ["N", 0.5, 0.0, 0.0711], ["N", 0.6667, 0.3333, 0.0711], ["N", 0.8333, 0.6667, 0.0711], ["N", 0.8333, 0.1667, 0.0711], ["Ga", 0.0, 0.5, 0.1141], ["Ga", 0.1667, 0.8333, 0.1141], ["Ga", 0.0, 0.0, 0.1141], ["Ga", 0.1667, 0.3333, 0.1141], ["Ga", 0.3333, 0.6667, 0.1141], ["Ga", 0.3333, 0.1667, 0.1141], ["Ga", 0.5, 0.5, 0.1141], ["Ga", 0.6667, 0.8333, 0.1141], ["Ga", 0.5, 0.0, 0.1141], ["Ga", 0.6667, 0.3333, 0.1141], ["Ga", 0.8333, 0.6667, 0.1141], ["Ga", 0.8333, 0.1667, 0.1141], ["N", 0.1667, 0.6667, 0.1282], ["N", 0.3333, 1.0, 0.1282], ["N", 0.1667, 0.1667, 0.1282], ["N", 0.3333, 0.5, 0.1282], ["N", 0.5, 0.8333, 0.1282], ["N", 0.5, 0.3333, 0.1282], ["N", 0.6667, 0.6667, 0.1282], ["N", 0.8333, 1.0, 0.1282], ["N", 0.6667, 0.1667, 0.1282], ["N", 0.8333, 0.5, 0.1282], ["N", 0.0, 0.8333, 0.1282], ["N", 1.0, 0.3333, 0.1282], ["Ga", 0.1667, 0.6667, 0.1712], ["Ga", 0.3333, 1.0, 0.1712], ["Ga", 0.1667, 0.1667, 0.1712], ["Ga", 0.3333, 0.5, 0.1712], ["Ga", 0.5, 0.8333, 0.1712], ["Ga", 0.5, 0.3333, 0.1712], ["Ga", 0.6667, 0.6667, 0.1712], ["Ga", 0.8333, 1.0, 0.1712], ["Ga", 0.6667, 0.1667, 0.1712], ["Ga", 0.8333, 0.5, 0.1712], ["Ga", 0.0, 0.8333, 0.1712], ["Ga", 1.0, 0.3333, 0.1712], ["N", 0.0, 0.5, 0.1853], ["N", 0.1667, 0.8333, 0.1853], ["N", 0.0, 0.0, 0.1853], ["N", 0.1667, 0.3333, 0.1853], ["N", 0.3333, 0.6667, 0.1853], ["N", 0.3333, 0.1667, 0.1853], ["N", 0.5, 0.5, 0.1853], ["N", 0.6667, 0.8333, 0.1853], ["N", 0.5, 0.0, 0.1853], ["N", 0.6667, 0.3333, 0.1853], ["N", 0.8333, 0.6667, 0.1853], ["N", 0.8333, 0.1667, 0.1853], ["Ga", 0.0, 0.5, 0.2283], ["Ga", 0.1667, 0.8333, 0.2283], ["Ga", 0.0, 0.0, 0.2283], ["Ga", 0.1667, 0.3333, 0.2283], ["Ga", 0.3333, 0.6667, 0.2283], ["Ga", 0.3333, 0.1667, 0.2283], ["Ga", 0.5, 0.5, 0.2283], ["Ga", 0.6667, 0.8333, 0.2283], ["Ga", 0.5, 0.0, 0.2283], ["Ga", 0.6667, 0.3333, 0.2283], ["Ga", 0.8333, 0.6667, 0.2283], ["Ga", 0.8333, 0.1667, 0.2283], ["N", 0.1667, 0.6667, 0.2424], ["N", 0.3333, 1.0, 0.2424], ["N", 0.1667, 0.1667, 0.2424], ["N", 0.3333, 0.5, 0.2424], ["N", 0.5, 0.8333, 0.2424], ["N", 0.5, 0.3333, 0.2424], ["N", 0.6667, 0.6667, 0.2424], ["N", 0.8333, 1.0, 0.2424], ["N", 0.6667, 0.1667, 0.2424], ["N", 0.8333, 0.5, 0.2424], ["N", 0.0, 0.8333, 0.2424], ["N", 1.0, 0.3333, 0.2424], ["H", 0.3333, 1.0, 0.2648], ["H", 0.1667, 0.1667, 0.2648], ["H", 0.3333, 0.5, 0.2648], ["H", 0.5, 0.8333, 0.2648], ["H", 0.6667, 0.6667, 0.2648], ["H", 0.6667, 0.1667, 0.2648], ["H", 0.8333, 0.5, 0.2648], ["H", 0.0, 0.8333, 0.2648], ["H", 1.0, 0.3333, 0.2648], ["Ti", 0.2638, 0.592, 0.8121], ["O", 0.8583, 0.7095, 0.6556], ["O", 0.6884, 0.5263, 0.9166], ["O", 0.7311, 0.0246, 0.7082], ["O", 0.7165, 0.8496, 0.9592], ["Ti", 0.8777, 0.1002, 0.7873], ["Ti", 0.7222, 0.4569, 0.8774], ["O", 0.237, 0.5698, 0.9657], ["O", 0.3071, 0.4896, 0.8376], ["O", 0.3194, 0.3458, 0.7636], ["O", 0.0444, 0.8245, 0.8125], ["O", 0.4754, 0.4139, 0.8088], ["Ti", 0.7614, 0.7743, 0.8725], ["O", 0.5322, 0.8702, 0.8836], ["O", 0.1127, 0.6328, 0.8129], ["O", 0.7917, 0.1053, 0.9092], ["Ti", 0.0016, 0.6159, 0.7212], ["O", 0.0667, 0.1334, 0.707], ["O", 0.5109, 0.2401, 0.7571], ["O", 0.1907, 0.9482, 0.8604], ["O", 0.0335, 0.1403, 0.8082], ["O", 0.3776, 0.2948, 0.7087], ["O", 0.6941, 0.3878, 0.6534], ["O", 0.0698, 0.8028, 0.7075], ["O", 0.0338, 0.5511, 0.7585], ["Ti", 0.5207, 0.6733, 0.6755], ["O", 0.9925, 0.4743, 0.6577], ["O", 0.7974, 0.3786, 0.9106], ["O", 0.2138, 0.3184, 0.9594], ["O", 0.7195, 0.9601, 0.8057], ["O", 0.8394, 0.2372, 0.7991], ["Ti", 0.2476, 0.4997, 0.9298], ["Ti", 0.8915, 0.2919, 0.9288], ["Ti", 0.8925, 0.0377, 0.7211], ["O", 0.8366, 0.5198, 0.7037], ["Ti", 0.8761, 0.0058, 0.9315], ["O", 0.4416, 0.9706, 0.7101], ["Ti", 0.7679, 0.4678, 0.9435], ["O", 0.8529, 0.8514, 0.7067], ["O", 0.3111, 0.7176, 0.8483], ["Hf", 0.4194, 0.6539, 0.8743], ["O", 0.5471, 0.6518, 0.7157], ["Hf", 0.741, 0.7216, 0.7424], ["O", 0.3404, 0.446, 0.8976], ["O", 0.9026, 0.6869, 0.7508], ["Hf", 0.2217, 0.8273, 0.8338], ["O", 0.588, 0.6823, 0.9016], ["O", 0.872, 0.1676, 0.9601], ["Hf", 0.2622, 0.3187, 0.8071], ["Hf", 0.9559, 0.6364, 0.7893], ["Ti", 0.6122, 0.7747, 0.8071], ["O", 0.299, 0.1114, 0.9639], ["Ti", 0.665, 0.6774, 0.9361], ["O", 0.7718, 0.474, 0.7977], ["Ti", 0.3554, 0.3037, 0.8805], ["O", 0.8048, 0.6413, 0.8663], ["O", 0.1897, 0.677, 0.7029], ["O", 0.2661, 0.0433, 0.6958], ["O", 0.2396, 0.4592, 0.7225], ["O", 0.3305, 0.1961, 0.9138], ["Hf", 0.0832, 0.0089, 0.8351], ["O", 0.5355, 0.3658, 0.8701], ["Ti", 0.9762, 0.8461, 0.6776], ["O", 0.813, 0.6393, 0.9619], ["Ti", 0.7954, 0.3667, 0.6792], ["O", 0.4721, 0.9754, 0.6569], ["Ti", 0.7248, 0.264, 0.8232], ["O", 0.8968, 0.9254, 0.855], ["O", 0.9629, 0.2128, 0.7512], ["O", 0.3406, 0.6433, 0.6604], ["O", 0.1723, 0.333, 0.6609], ["O", 0.4818, 0.021, 0.9612], ["Ti", 0.259, 0.8679, 0.6891], ["O", 0.6434, 0.8319, 0.658], ["O", 0.9102, 0.4332, 0.9609], ["O", 0.6028, 0.7213, 0.8464], ["O", 0.2551, 0.1229, 0.8035], ["O", 0.8342, 0.8447, 0.9124], ["O", 0.8058, 0.4014, 0.8518], ["O", 0.5196, 0.5341, 0.6572], ["O", 0.2243, 0.2182, 0.852], ["Ti", 0.5887, 0.3986, 0.7834], ["O", 0.0437, 0.0124, 0.6569], ["Ti", 0.4643, 0.1453, 0.9397], ["O", 0.333, 0.2101, 0.6515], ["Ti", 0.4211, 0.1267, 0.7223], ["O", 0.3073, 0.6523, 0.9095], ["O", 0.1601, 0.8353, 0.6554], ["Ti", 0.6179, 0.0615, 0.685], ["O", 0.6336, 0.2214, 0.7014], ["O", 0.5566, 0.2265, 0.8081], ["O", 0.1682, 0.4327, 0.7877], ["O", 0.668, 0.1232, 0.8498], ["O", 0.3065, 0.0107, 0.7511], ["Hf", 0.1569, 0.4915, 0.6822], ["Ti", 0.1787, 0.1595, 0.9403], ["O", 0.4296, 0.7021, 0.7943], ["Ti", 0.4088, 0.4395, 0.7324], ["O", 0.6135, 0.3119, 0.9606], ["Ti", 0.6268, 0.0491, 0.8857], ["O", 0.704, 0.7104, 0.7863], ["O", 0.777, 0.1874, 0.6595], ["O", 0.8396, 0.9441, 0.757], ["O", 0.3674, 0.9435, 0.807], ["O", 0.0434, 0.1213, 0.9133], ["O", 0.993, 0.4152, 0.7123], ["O", 0.0141, 0.0158, 0.9614], ["Ti", 0.2214, 0.189, 0.6809], ["O", 0.521, 0.5643, 0.9606], ["Ti", 0.0791, 0.4009, 0.7475], ["Ti", 0.3857, 0.092, 0.7862], ["O", 0.0643, 0.3889, 0.9179], ["O", 0.5948, 0.5058, 0.7495], ["O", 0.5266, 0.1172, 0.9061]]}, "structure_after_r2scan": {"lattice_angstrom": [[9.567, 5.524, 0.0], [-9.567, 5.524, 0.0], [0.0, 0.0, 45.506]], "sites_fractional": [["Ga", 0.0004, 0.5006, 0.6167], ["Ga", 0.171, 0.8362, 0.6149], ["Ga", 0.0063, 0.0035, 0.6161], ["Ga", 0.1684, 0.332, 0.6187], ["Ga", 0.3362, 0.6664, 0.6179], ["Ga", 0.335, 0.1705, 0.6134], ["Ga", 0.503, 0.5008, 0.6168], ["Ga", 0.6668, 0.8338, 0.6171], ["Ga", 0.5009, 0.0008, 0.6148], ["Ga", 0.6689, 0.3393, 0.6137], ["Ga", 0.8374, 0.6714, 0.6161], ["Ga", 0.8283, 0.1727, 0.6203], ["N", 0.17, 0.666, 0.6031], ["N", 0.3359, 0.0035, 0.6014], ["N", 0.166, 0.1702, 0.6012], ["N", 0.3334, 0.4989, 0.6034], ["N", 0.4993, 0.831, 0.6022], ["N", 0.5031, 0.3384, 0.601], ["N", 0.6698, 0.6692, 0.6024], ["N", 0.8346, 0.0054, 0.6053], ["N", 0.6674, 0.1704, 0.6018], ["N", 0.84, 0.5071, 0.6015], ["N", 0.0049, 0.8371, 0.6015], ["N", 0.9998, 0.3315, 0.6041], ["Ga", 0.1674, 0.666, 0.5599], ["Ga", 0.3338, 0.0005, 0.559], ["Ga", 0.1659, 0.1677, 0.5591], ["Ga", 0.3329, 0.4994, 0.5603], ["Ga", 0.4994, 0.8321, 0.5596], ["Ga", 0.5007, 0.3348, 0.5588], ["Ga", 0.667, 0.6669, 0.5598], ["Ga", 0.8334, 0.0014, 0.5609], ["Ga", 0.6675, 0.1671, 0.5594], ["Ga", 0.8351, 0.5019, 0.5592], ["Ga", 0.0005, 0.8338, 0.5593], ["Ga", 0.9998, 0.3322, 0.5607], ["N", 0.0, 0.5, 0.5454], ["N", 0.1667, 0.8333, 0.5454], ["N", 0.0, 0.0, 0.5454], ["N", 0.1667, 0.3333, 0.5454], ["N", 0.3333, 0.6667, 0.5454], ["N", 0.3333, 0.1667, 0.5454], ["N", 0.5, 0.5, 0.5454], ["N", 0.6667, 0.8333, 0.5454], ["N", 0.5, 0.0, 0.5454], ["N", 0.6667, 0.3333, 0.5454], ["N", 0.8333, 0.6667, 0.5454], ["N", 0.8333, 0.1667, 0.5454], ["Ga", 0.0, 0.5, 0.5024], ["Ga", 0.1667, 0.8333, 0.5024], ["Ga", 0.0, 0.0, 0.5024], ["Ga", 0.1667, 0.3333, 0.5024], ["Ga", 0.3333, 0.6667, 0.5024], ["Ga", 0.3333, 0.1667, 0.5024], ["Ga", 0.5, 0.5, 0.5024], ["Ga", 0.6667, 0.8333, 0.5024], ["Ga", 0.5, 0.0, 0.5024], ["Ga", 0.6667, 0.3333, 0.5024], ["Ga", 0.8333, 0.6667, 0.5024], ["Ga", 0.8333, 0.1667, 0.5024], ["N", 0.1667, 0.6667, 0.4884], ["N", 0.3333, 1.0, 0.4884], ["N", 0.1667, 0.1667, 0.4884], ["N", 0.3333, 0.5, 0.4884], ["N", 0.5, 0.8333, 0.4884], ["N", 0.5, 0.3333, 0.4884], ["N", 0.6667, 0.6667, 0.4884], ["N", 0.8333, 1.0, 0.4884], ["N", 0.6667, 0.1667, 0.4884], ["N", 0.8333, 0.5, 0.4884], ["N", 0.0, 0.8333, 0.4884], ["N", 1.0, 0.3333, 0.4884], ["Ga", 0.1667, 0.6667, 0.4454], ["Ga", 0.3333, 1.0, 0.4454], ["Ga", 0.1667, 0.1667, 0.4454], ["Ga", 0.3333, 0.5, 0.4454], ["Ga", 0.5, 0.8333, 0.4454], ["Ga", 0.5, 0.3333, 0.4454], ["Ga", 0.6667, 0.6667, 0.4454], ["Ga", 0.8333, 1.0, 0.4454], ["Ga", 0.6667, 0.1667, 0.4454], ["Ga", 0.8333, 0.5, 0.4454], ["Ga", 0.0, 0.8333, 0.4454], ["Ga", 1.0, 0.3333, 0.4454], ["N", 0.0, 0.5, 0.4313], ["N", 0.1667, 0.8333, 0.4313], ["N", 0.0, 0.0, 0.4313], ["N", 0.1667, 0.3333, 0.4313], ["N", 0.3333, 0.6667, 0.4313], ["N", 0.3333, 0.1667, 0.4313], ["N", 0.5, 0.5, 0.4313], ["N", 0.6667, 0.8333, 0.4313], ["N", 0.5, 0.0, 0.4313], ["N", 0.6667, 0.3333, 0.4313], ["N", 0.8333, 0.6667, 0.4313], ["N", 0.8333, 0.1667, 0.4313], ["Ga", 0.0, 0.5, 0.3883], ["Ga", 0.1667, 0.8333, 0.3883], ["Ga", 0.0, 0.0, 0.3883], ["Ga", 0.1667, 0.3333, 0.3883], ["Ga", 0.3333, 0.6667, 0.3883], ["Ga", 0.3333, 0.1667, 0.3883], ["Ga", 0.5, 0.5, 0.3883], ["Ga", 0.6667, 0.8333, 0.3883], ["Ga", 0.5, 0.0, 0.3883], ["Ga", 0.6667, 0.3333, 0.3883], ["Ga", 0.8333, 0.6667, 0.3883], ["Ga", 0.8333, 0.1667, 0.3883], ["N", 0.1667, 0.6667, 0.3742], ["N", 0.3333, 1.0, 0.3742], ["N", 0.1667, 0.1667, 0.3742], ["N", 0.3333, 0.5, 0.3742], ["N", 0.5, 0.8333, 0.3742], ["N", 0.5, 0.3333, 0.3742], ["N", 0.6667, 0.6667, 0.3742], ["N", 0.8333, 1.0, 0.3742], ["N", 0.6667, 0.1667, 0.3742], ["N", 0.8333, 0.5, 0.3742], ["N", 0.0, 0.8333, 0.3742], ["N", 1.0, 0.3333, 0.3742], ["H", 0.3333, 1.0, 0.3518], ["H", 0.1667, 0.1667, 0.3518], ["H", 0.3333, 0.5, 0.3518], ["H", 0.5, 0.8333, 0.3518], ["H", 0.6667, 0.6667, 0.3518], ["H", 0.6667, 0.1667, 0.3518], ["H", 0.8333, 0.5, 0.3518], ["H", 0.0, 0.8333, 0.3518], ["H", 1.0, 0.3333, 0.3518], ["Ga", 0.9943, 0.4915, 0.9975], ["Ga", 0.1662, 0.8336, 0.0074], ["Ga", 0.9978, 0.0005, 0.0011], ["Ga", 0.1726, 0.3358, 0.9986], ["Ga", 0.3239, 0.655, 0.999], ["Ga", 0.3273, 0.161, 0.0026], ["Ga", 0.501, 0.5056, 0.9989], ["Ga", 0.6696, 0.8329, 0.9981], ["Ga", 0.4983, 0.9968, 0.9996], ["Ga", 0.6586, 0.3263, 0.0016], ["Ga", 0.8297, 0.6625, 0.0014], ["Ga", 0.838, 0.1661, 0.9994], ["N", 0.1586, 0.6623, 0.0137], ["N", 0.3345, 0.9972, 0.0162], ["N", 0.1638, 0.1657, 0.0151], ["N", 0.3349, 0.4977, 0.015], ["N", 0.4956, 0.8267, 0.0114], ["N", 0.4948, 0.333, 0.0138], ["N", 0.6674, 0.6684, 0.0148], ["N", 0.8312, 0.9985, 0.0146], ["N", 0.6677, 0.1635, 0.0134], ["N", 0.8289, 0.4941, 0.0144], ["N", 0.9977, 0.8321, 0.0142], ["N", 0.0048, 0.3338, 0.0133], ["Ga", 0.1654, 0.6639, 0.0573], ["Ga", 0.3351, 0.001, 0.0586], ["Ga", 0.166, 0.1675, 0.0573], ["Ga", 0.3336, 0.4989, 0.057], ["Ga", 0.4997, 0.8318, 0.0558], ["Ga", 0.4995, 0.3347, 0.057], ["Ga", 0.666, 0.667, 0.057], ["Ga", 0.8324, 0.9997, 0.057], ["Ga", 0.6676, 0.1664, 0.0568], ["Ga", 0.8332, 0.4992, 0.057], ["Ga", 0.998, 0.8333, 0.0579], ["Ga", 0.0013, 0.3335, 0.0563], ["N", 0.0, 0.5, 0.0711], ["N", 0.1667, 0.8333, 0.0711], ["N", 0.0, 0.0, 0.0711], ["N", 0.1667, 0.3333, 0.0711], ["N", 0.3333, 0.6667, 0.0711], ["N", 0.3333, 0.1667, 0.0711], ["N", 0.5, 0.5, 0.0711], ["N", 0.6667, 0.8333, 0.0711], ["N", 0.5, 0.0, 0.0711], ["N", 0.6667, 0.3333, 0.0711], ["N", 0.8333, 0.6667, 0.0711], ["N", 0.8333, 0.1667, 0.0711], ["Ga", 0.0, 0.5, 0.1141], ["Ga", 0.1667, 0.8333, 0.1141], ["Ga", 0.0, 0.0, 0.1141], ["Ga", 0.1667, 0.3333, 0.1141], ["Ga", 0.3333, 0.6667, 0.1141], ["Ga", 0.3333, 0.1667, 0.1141], ["Ga", 0.5, 0.5, 0.1141], ["Ga", 0.6667, 0.8333, 0.1141], ["Ga", 0.5, 0.0, 0.1141], ["Ga", 0.6667, 0.3333, 0.1141], ["Ga", 0.8333, 0.6667, 0.1141], ["Ga", 0.8333, 0.1667, 0.1141], ["N", 0.1667, 0.6667, 0.1282], ["N", 0.3333, 1.0, 0.1282], ["N", 0.1667, 0.1667, 0.1282], ["N", 0.3333, 0.5, 0.1282], ["N", 0.5, 0.8333, 0.1282], ["N", 0.5, 0.3333, 0.1282], ["N", 0.6667, 0.6667, 0.1282], ["N", 0.8333, 1.0, 0.1282], ["N", 0.6667, 0.1667, 0.1282], ["N", 0.8333, 0.5, 0.1282], ["N", 0.0, 0.8333, 0.1282], ["N", 1.0, 0.3333, 0.1282], ["Ga", 0.1667, 0.6667, 0.1712], ["Ga", 0.3333, 1.0, 0.1712], ["Ga", 0.1667, 0.1667, 0.1712], ["Ga", 0.3333, 0.5, 0.1712], ["Ga", 0.5, 0.8333, 0.1712], ["Ga", 0.5, 0.3333, 0.1712], ["Ga", 0.6667, 0.6667, 0.1712], ["Ga", 0.8333, 1.0, 0.1712], ["Ga", 0.6667, 0.1667, 0.1712], ["Ga", 0.8333, 0.5, 0.1712], ["Ga", 0.0, 0.8333, 0.1712], ["Ga", 1.0, 0.3333, 0.1712], ["N", 0.0, 0.5, 0.1853], ["N", 0.1667, 0.8333, 0.1853], ["N", 0.0, 0.0, 0.1853], ["N", 0.1667, 0.3333, 0.1853], ["N", 0.3333, 0.6667, 0.1853], ["N", 0.3333, 0.1667, 0.1853], ["N", 0.5, 0.5, 0.1853], ["N", 0.6667, 0.8333, 0.1853], ["N", 0.5, 0.0, 0.1853], ["N", 0.6667, 0.3333, 0.1853], ["N", 0.8333, 0.6667, 0.1853], ["N", 0.8333, 0.1667, 0.1853], ["Ga", 0.0, 0.5, 0.2283], ["Ga", 0.1667, 0.8333, 0.2283], ["Ga", 0.0, 0.0, 0.2283], ["Ga", 0.1667, 0.3333, 0.2283], ["Ga", 0.3333, 0.6667, 0.2283], ["Ga", 0.3333, 0.1667, 0.2283], ["Ga", 0.5, 0.5, 0.2283], ["Ga", 0.6667, 0.8333, 0.2283], ["Ga", 0.5, 0.0, 0.2283], ["Ga", 0.6667, 0.3333, 0.2283], ["Ga", 0.8333, 0.6667, 0.2283], ["Ga", 0.8333, 0.1667, 0.2283], ["N", 0.1667, 0.6667, 0.2424], ["N", 0.3333, 1.0, 0.2424], ["N", 0.1667, 0.1667, 0.2424], ["N", 0.3333, 0.5, 0.2424], ["N", 0.5, 0.8333, 0.2424], ["N", 0.5, 0.3333, 0.2424], ["N", 0.6667, 0.6667, 0.2424], ["N", 0.8333, 1.0, 0.2424], ["N", 0.6667, 0.1667, 0.2424], ["N", 0.8333, 0.5, 0.2424], ["N", 0.0, 0.8333, 0.2424], ["N", 1.0, 0.3333, 0.2424], ["H", 0.3333, 1.0, 0.2648], ["H", 0.1667, 0.1667, 0.2648], ["H", 0.3333, 0.5, 0.2648], ["H", 0.5, 0.8333, 0.2648], ["H", 0.6667, 0.6667, 0.2648], ["H", 0.6667, 0.1667, 0.2648], ["H", 0.8333, 0.5, 0.2648], ["H", 0.0, 0.8333, 0.2648], ["H", 1.0, 0.3333, 0.2648], ["Ti", 0.2557, 0.5877, 0.8125], ["O", 0.8648, 0.7178, 0.6554], ["O", 0.6938, 0.5318, 0.9157], ["O", 0.7308, 0.026, 0.7086], ["O", 0.7116, 0.848, 0.9585], ["Ti", 0.8725, 0.0997, 0.7878], ["Ti", 0.7149, 0.4556, 0.8769], ["O", 0.2323, 0.5667, 0.9655], ["O", 0.3044, 0.4878, 0.8376], ["O", 0.3147, 0.3428, 0.7638], ["O", 0.0397, 0.8232, 0.8117], ["O", 0.4688, 0.4059, 0.8092], ["Ti", 0.7531, 0.772, 0.8714], ["O", 0.5276, 0.8669, 0.8847], ["O", 0.1039, 0.6272, 0.8137], ["O", 0.7899, 0.1046, 0.9089], ["Ti", 0.9936, 0.6168, 0.7217], ["O", 0.0568, 0.1179, 0.706], ["O", 0.5033, 0.2345, 0.7564], ["O", 0.1824, 0.9449, 0.8601], ["O", 0.0282, 0.1385, 0.8084], ["O", 0.3738, 0.2974, 0.7083], ["O", 0.6965, 0.3914, 0.6524], ["O", 0.058, 0.8036, 0.706], ["O", 0.0277, 0.5497, 0.7588], ["Ti", 0.5166, 0.6685, 0.6757], ["O", 0.9954, 0.48, 0.6574], ["O", 0.7931, 0.3756, 0.9103], ["O", 0.207, 0.3144, 0.9587], ["O", 0.7054, 0.9625, 0.804], ["O", 0.8371, 0.2405, 0.7992], ["Ti", 0.2404, 0.4951, 0.9293], ["Ti", 0.8875, 0.29, 0.9286], ["Ti", 0.8885, 0.0409, 0.7233], ["O", 0.8347, 0.5233, 0.7028], ["Ti", 0.8704, 0.0031, 0.9315], ["O", 0.4383, 0.972, 0.7079], ["Ti", 0.7677, 0.4681, 0.943], ["O", 0.8317, 0.8462, 0.7078], ["O", 0.3073, 0.7157, 0.8485], ["Hf", 0.4113, 0.6484, 0.8742], ["O", 0.5392, 0.6444, 0.7164], ["Hf", 0.7307, 0.7171, 0.7437], ["O", 0.3311, 0.4415, 0.8975], ["O", 0.8961, 0.6862, 0.7513], ["Hf", 0.2137, 0.8221, 0.8342], ["O", 0.5795, 0.6751, 0.9016], ["O", 0.8684, 0.1646, 0.9598], ["Hf", 0.2573, 0.3159, 0.8071], ["Hf", 0.9496, 0.6322, 0.7897], ["Ti", 0.5969, 0.7779, 0.8074], ["O", 0.2962, 0.108, 0.9638], ["Ti", 0.6615, 0.6755, 0.9356], ["O", 0.7648, 0.4711, 0.7974], ["Ti", 0.3478, 0.2988, 0.8806], ["O", 0.7921, 0.6363, 0.8636], ["O", 0.1787, 0.6731, 0.7044], ["O", 0.2625, 0.046, 0.6955], ["O", 0.2326, 0.4566, 0.723], ["O", 0.3239, 0.1909, 0.9136], ["Hf", 0.0774, 0.0046, 0.8343], ["O", 0.5284, 0.3637, 0.87], ["Ti", 0.9582, 0.854, 0.6801], ["O", 0.812, 0.6395, 0.9615], ["Ti", 0.7939, 0.3676, 0.6787], ["O", 0.5073, 0.99, 0.6541], ["Ti", 0.7167, 0.2543, 0.8237], ["O", 0.8866, 0.9192, 0.8528], ["O", 0.9578, 0.21, 0.7513], ["O", 0.3374, 0.6407, 0.6604], ["O", 0.1674, 0.3327, 0.6608], ["O", 0.4842, 0.0203, 0.9604], ["Ti", 0.2477, 0.8634, 0.6913], ["O", 0.6434, 0.821, 0.6574], ["O", 0.9106, 0.434, 0.9603], ["O", 0.5937, 0.7224, 0.8465], ["O", 0.2466, 0.1176, 0.802], ["O", 0.8267, 0.844, 0.9113], ["O", 0.7952, 0.3952, 0.8516], ["O", 0.5132, 0.5296, 0.6569], ["O", 0.2215, 0.2148, 0.8514], ["Ti", 0.5813, 0.3901, 0.7838], ["O", 0.0462, 0.0113, 0.6561], ["Ti", 0.4617, 0.144, 0.9397], ["O", 0.3302, 0.2119, 0.6513], ["Ti", 0.4185, 0.127, 0.7214], ["O", 0.2967, 0.647, 0.9091], ["O", 0.1965, 0.8372, 0.6547], ["Ti", 0.6203, 0.0666, 0.6851], ["O", 0.6305, 0.2265, 0.7006], ["O", 0.552, 0.2167, 0.807], ["O", 0.1634, 0.4299, 0.7879], ["O", 0.6603, 0.1115, 0.8499], ["O", 0.3019, 0.0039, 0.7497], ["Hf", 0.1529, 0.4908, 0.6827], ["Ti", 0.1732, 0.1545, 0.9402], ["O", 0.4159, 0.6996, 0.7931], ["Ti", 0.4064, 0.439, 0.7329], ["O", 0.6127, 0.3118, 0.96], ["Ti", 0.6215, 0.0455, 0.8866], ["O", 0.6845, 0.7114, 0.7864], ["O", 0.7876, 0.1979, 0.6601], ["O", 0.8396, 0.9442, 0.7585], ["O", 0.3555, 0.9343, 0.8063], ["O", 0.0394, 0.1177, 0.913], ["O", 0.9865, 0.4109, 0.7124], ["O", 0.0097, 0.01, 0.9609], ["Ti", 0.2184, 0.1879, 0.6808], ["O", 0.5176, 0.5585, 0.9599], ["Ti", 0.0731, 0.4011, 0.7477], ["Ti", 0.3759, 0.0834, 0.7852], ["O", 0.0584, 0.3848, 0.9163], ["O", 0.5915, 0.5009, 0.7501], ["O", 0.5227, 0.1201, 0.9055]]}, "definitions": "The barrier for holes is the channel's valence edge less the insulator's, and that for electrons is the insulator's conduction edge less the channel's. By our own rule, the glass's valence edge passes over one filled level for every 20 anions, which in oxides usually puts it 0.2 to 0.7 eV under the highest, and with nitrogen can put it further. Its conduction edge passes over up to as many empty levels that are spread over fewer than ten atoms.", "run_times": ["r²SCAN and HSE06 on the channel's crystal (4 atoms): 11 s on 16 vCPUs (Intel Xeon).", "melt, quench and vibrations of the glass with PET-MAD, 6 runs (105 atoms): 1,801 to 2,863 s each on 4 vCPUs (AMD EPYC).", "r²SCAN relaxation of the glass in the DFT code, 6 runs (105 atoms): 238 to 705 s each on 16 vCPUs (AMD EPYC, Intel Xeon).", "levels of the glass in the DFT code, once with HSE06 and twice with dielectric-dependent PBE0, 6 runs (105 atoms): 349 to 1,155 s each on 16 vCPUs (AMD EPYC, Intel Xeon).", "melt and quench of the insulator on the channel with PET-MAD, 10 runs (282 atoms): 697 to 2,134 s each on 16 vCPUs (AMD EPYC, Intel Xeon).", "r²SCAN relaxation of the stack in the DFT code, 10 runs (372 atoms): 369 to 894 s each on 16 vCPUs (AMD EPYC)."]}